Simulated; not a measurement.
{"formula": "Sr3V2O7", "space_group": "I4/mmm", "property": "altermagnetism and spin splitting", "method": {"name": "r²SCAN+U (U = 1 eV on V)", "program": "dft", "known_error": "Its classing of a given order agreed with a second analysis for all 137 antiferromagnets in our tests, so it is as sure as the calculated order and structure."}, "notes": ["These values belong to the calculated collinear order, which may well not be the real one, and another order would have others.", "The remaining notes are on the crystal's structure and ground state.", "The measured crystal that matches it was made under high pressure, and may be only metastable at normal pressure.", "r²SCAN+U can choose the wrong magnetic order, or give one to a crystal that really has none.", "A U can give moments to a compound with one d electron that really has none, as it does the metal SrVO₃, and VO₂, whose ions really pair."], "caution": "Some of these results are doubtful; see the notes after them.", "values": {"is_altermagnet": false, "largest_spin_moment_within_a_sphere_μB": 0.75}, "structure": {"cell": {"a": 3.917, "c": 19.708}, "sites": [["Sr", "2a", 0, 0, 0], ["Sr", "4e", 0, 0, 0.1802], ["V", "4e", 0, 0, 0.4025], ["O", "2b", 0, 0, 0.5], ["O", "4e", 0, 0, 0.3083], ["O", "8g", 0, 0.5, 0.0953]], "relaxed_in": "r²SCAN+U (U = 1 eV on V)", "starting_structure": "a measured one from the Crystallography Open Database"}, "ground_state": {"method": "r²SCAN+U", "program": "dft", "energy_above_hull_meV_per_atom": 7, "magnetic_order": "antiferromagnetic", "kind_of_order_is_decided_in_this_method": false}, "notes_on_the_results": {"notes": ["In the calculated order, spins are opposed in all of the V–V pairs at 3.84 Å and in all at 3.92 Å. The real crystal's pattern can be another.", "It isn't an altermagnet, since a translation takes one spin's atoms to the other's, which makes the two spins' bands the same at every k-point. It isn't ranked against other sorts of order, since a lower state was reached in which they weren't tried.", "The remaining notes are on the crystal's structure and ground state.", "The magnetic order is undecided, since a last start reached a state below the one that is given, and no other orders were tried there.", "Against the structure on which the magnetic orders were first compared, the lowest one's relaxation strains the crystal by up to 1.9% and shifts atoms by up to 0.07 Å.", "Relaxed from bonds that are long and short in turn from ion to ion, which the starting structure's symmetry forbids, the crystal reaches a state with parallel spins that lies 43 meV per V below the state that is given, with a gap of about 0.6 eV. That shifts atoms by up to 0.07 Å, and the gain includes any tilts or other moves that come with it. So it would distort, and the values are the undistorted crystal's."]}}